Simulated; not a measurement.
{"formula": "Fe2Sn", "space_group": "Pnma", "property": "magnetic ground state among collinear orders", "method": {"name": "r²SCAN", "program": "dft", "known_error": "On metals of V to Ni other than oxides and halides in our tests, it told rightly whether a magnet has a net moment or is an antiferromagnet in 82 of 96, made strong magnets' net moments 14% too large on average, and gave moments to 13 of 22 that have no magnetic order. Its competing phases and elements may have used any of our builds. Put on one zero, their energies agreed within 0.13 meV per atom in nine of ten, but about one magnetic run in fifty ended in another state."}, "notes": ["The moments are spins alone, and a site's is that within a sphere whose radius is about 0.4 of its atom's shortest bond.", "A label such as Fe1 counts that element's sites, in the structure's order.", "The values with spin–orbit coupling rest on a further run, with no atom moved and the spins started along c. All the others leave it out.", "Moments that are too large can reverse the polarisation's sign, as they do in iron.", "r²SCAN puts the magnetic metals Cr, Fe and Co too low in energy beside many of their compounds, so one that has been made can seem unstable, most of all where that element is among its competing phases. r²SCAN puts grey tin, the reference for Sn, about 0.1 eV per atom too far below white tin, the metal (against the real difference in Mehl et al., arXiv:2010.07168). So a metal's formation energy can be about 0.1 eV too high for each Sn atom, as our fit to measured intermetallics also finds, with a wide scatter. That changes its energy above the hull only where elemental Sn is a competing phase.", "In our tests r²SCAN made most magnetic metals' net moments too large, a few by over half. A weak moment can be several times too large, and even a large one may not be real."], "caution": "Some of these results are doubtful; see the notes after them.", "structure": {"cell": {"a": 5.226, "b": 4.271, "c": 8.068}, "sites": [["Fe", "4c", 0.1662, 0.25, 0.2148], ["Fe", "4c", 0.127, 0.25, 0.5271], ["Sn", "4c", 0.1352, 0.25, 0.8714]], "relaxed_in": "r²SCAN", "starting_structure": "a guess, made by putting other elements into a known structure and scaling its cell"}, "values": {"magnetic_order": "ferromagnetic", "kind_of_order_is_decided_in_this_method": true, "net_moment_μB_per_formula_unit": 5.26, "magnetisation_T": 1.36, "site_moments_μB": {"Fe1": 2.76, "Fe2": 2.8, "Sn": -0.07}, "spin_polarisation_at_fermi_level_percent": -56, "with_spin_orbit": {"sizes_of_spin_moments_μB": {"Fe": 2.79}, "net_spin_moment_μB_per_formula_unit": 5.3}, "without_it_on_the_same_k_points": {"sizes_of_spin_moments_μB": {"Fe": 2.79}, "net_spin_moment_μB_per_formula_unit": 5.3}, "list_of_orders": [{"order": "parallel spins", "energy_meV_per_magnetic_atom": 0}, {"order": "spins opposed in none of the Fe1–Fe2 pairs at 2.53 Å, half of the Fe2–Fe2 pairs at 2.55 Å and all at 4.44 Å", "energy_meV_per_magnetic_atom": 75}, {"order": "spins opposed in none of the Fe1–Fe2 pairs at 2.53 Å, half of the Fe2–Fe2 pairs at 2.55 Å and none at 4.44 Å", "energy_meV_per_magnetic_atom": 83}, {"order": "spins opposed in all of the Fe1–Fe2 pairs at 2.53 Å, half of the Fe2–Fe2 pairs at 2.55 Å and all at 4.44 Å", "energy_meV_per_magnetic_atom": 247}]}, "ground_state": {"method": "r²SCAN", "program": "dft", "energy_above_hull_meV_per_atom": 196}, "notes_on_the_results": {"notes": ["By their coarse meshes of k-points, the list's energies can be several meV off.", "The polarisation is averaged over about 0.1 eV, and is negative since it favours the minority spin.", "The crystal's relaxation moved far from the starting structure.", "Another structure of this formula, one from the Materials Project in space group Cmcm, lies 21 meV per atom below the crystal.", "This is the lowest state found from 18 collinear starts. The list's distances and energies, per Fe, are from rougher runs with fewer k-points, on the structure relaxed from parallel spins. With the two compared states relaxed and with the full k-points, the best other state lies 37 meV per Fe higher. The list leaves out further states, from +129 up.", "The best other state, which lay at +75 meV per Fe in the rougher runs, has relaxed into a structure that differs from the ground state's by a strain of up to 3.3% and shifts of up to 0.17 Å. A start with parallel spins that is relaxed from there reaches no clearly lower form."]}}